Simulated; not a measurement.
{"material": "amorphous SiO₂/largely crystalline HfO₂ with an oxide layer of 50% La and 50% Sm", "family": "dipole layers between amorphous silica and largely crystalline hafnia", "design": {"dopant": "La", "codopant": "Sm", "share": 50}, "added_cations_1e14_per_cm2": {"La": 3.63, "Sm": 3.63}, "method": "Learned potentials made this structure. NEP89 quenched the two films, and PET-MAD relaxed them, and then, with every mass set to 25 u, melted the middle of the stack at 5000 K, held it at 3200 K for 4.5 ps, cooled it to 1400 K in 9 ps and then to 100 K, and relaxed it. r²SCAN in our DFT code at 500 eV (PAW, Γ point, dipole correction) then relaxed it for up to 12 steps, towards 0.12 eV/Å. Atoms tagged 0 stayed where the potentials put them, and those tagged 2 moved as one body. The undoped stacks' and crystalline oxides' values were calculated beforehand in our DFT code, with the same PAW files. A threshold shift is the vacuum step of a blank, which is the same stack with a layer of HfO₂, less this stack's. The learned potential is poor for open 4f shells, so it melted Y in place of Sm, and only the DFT relaxation tells the two apart. There Sm is trivalent, with its 4f electrons held in the core, so their levels are left out of the gap.", "check_against_measurements": "This method missed its check: for six elements, differences between mean shifts were 0.32 V off, where 0.25 was allowed and predicting no change gives 0.44. That supports a large change's direction, and not its size. The other quantities are unchecked. No measured shift was compared for Sm.", "limits": "There is no silicon channel, gate metal or fixed charge, and the layer was put at the interface by hand. The potentials have no explicit long-range electrostatics. PET-MAD's energies favour large dipoles more than r²SCAN's do, so it probably exaggerates differences between layers. The slab's free faces can set its gap. The melt's height is fixed by an assumed volume for each oxide, which the added thickness mostly repeats.", "note": "This is one small glass. Its step scatters from glass to glass by 0.6 to 1.2 V, depending on the layer, so only the mean of many is a prediction. A state's shares are as our DFT code divides it among the atoms, and another division would give other shares.", "caution": "Some of these results are doubtful; see the notes after them.", "zero_of_the_shifts": "The blank only adds HfO₂ to HfO₂, which should shift nothing, yet its vacuum step lies 0.26 ± 0.05 V from that of the stack with no layer, for an unknown cause. So the zero of these shifts is unsure by about that much, and those from the blank were mostly more negative than the measured ones.", "threshold_shift_of_all_cells_V": {"mean": -0.546, "standard_error": 0.072, "cells": 128, "mean_from_the_stack_with_no_layer": -0.282}, "r2SCAN": {"vacuum_step_hafnia_less_silica_eV": -0.306, "slab_gap_eV": 4.132, "highest_filled_state_shares": {"Si": 0.0, "O": 0.96, "Hf": 0.04, "Sm": 0.0, "La": 0.0}, "lowest_empty_state_shares": {"Si": 0.08, "O": 0.46, "Hf": 0.01, "Sm": 0.12, "La": 0.33}, "threshold_shift_V": -0.545, "largest_force_left_eV_per_angstrom": 0.038, "dopants": {"La": {"effective_coordination_number": 6.12, "oxygen_bond_angstrom": 2.474, "share_of_its_oxygens_on_Si": 0.46, "share_of_its_oxygens_on_Hf": 0.58}, "Sm": {"effective_coordination_number": 4.95, "oxygen_bond_angstrom": 2.309, "share_of_its_oxygens_on_Si": 0.47, "share_of_its_oxygens_on_Hf": 0.53}}, "Si_O_Si_bridges": 41, "oxygens_on_one_Si": 14, "O_O_bonds": 0}, "structure_from_the_learned_potentials": {"cell_angstrom": [10.5, 10.5, 29.0], "elements": "Si O Si O O O O O O Si O O O O Si Si O Si O Si O O O O Si O Si Si O O Si O O Si Si Si O O O Si O Si O O O Si Si Si Si O O O O O O O O O O O Si Si O O Si O O Si O O O O O O O Hf Hf O O Hf O O O Hf O O Hf O Hf O O Hf O Hf O O Hf Hf O O Hf O O Hf O O O O Hf Hf Hf O O O O O Hf O Hf O O O O O O O O Hf Hf O O O Hf Hf Hf O O O O O O Hf Hf O O O Sm La La Sm O O O O O Sm O La Sm O O O O La", "tags": "00010100001101010001111001111001111101100101001000011001000111011110001111212111112121212121211111221211212122221112212222211211122122121222122211111111111111111111", "positions_angstrom": [[9.522, 5.212, 6.252], [1.116, 10.161, 7.463], [8.882, 2.516, 6.246], [2.278, 9.505, 11.343], [2.77, 6.05, 5.42], [1.676, 1.721, 13.88], [8.828, 3.955, 5.468], [6.67, 3.954, 8.818], [2.35, 8.626, 5.538], [1.227, 9.735, 5.873], [9.012, 8.822, 14.625], [9.558, 2.071, 14.237], [7.623, 1.512, 5.978], [4.259, 8.446, 9.8], [9.323, 7.994, 6.192], [3.32, 4.524, 9.028], [2.025, 3.406, 5.157], [4.542, 7.228, 8.703], [2.175, 1.933, 7.208], [3.48, 9.786, 10.273], [0.111, 8.321, 12.498], [0.65, 1.698, 9.344], [4.013, 1.366, 15.394], [5.944, 7.46, 7.884], [6.15, 8.318, 6.504], [2.377, 6.985, 12.169], [9.305, 7.806, 13.397], [9.904, 7.644, 9.342], [2.91, 0.257, 9.137], [8.635, 5.38, 7.62], [1.447, 2.0, 5.751], [6.859, 10.084, 10.417], [6.173, 2.146, 10.712], [3.607, 4.572, 15.071], [0.363, 2.581, 13.47], [9.966, 2.25, 10.305], [1.71, 0.561, 5.03], [4.208, 3.178, 9.333], [10.128, 10.199, 18.818], [3.375, 7.465, 5.988], [9.518, 6.581, 5.41], [6.014, 0.63, 11.326], [7.717, 8.217, 6.084], [4.357, 5.776, 9.341], [3.365, 7.484, 7.614], [2.111, 4.739, 6.134], [1.408, 8.176, 11.555], [8.258, 4.146, 8.595], [6.875, 0.624, 7.145], [3.033, 4.495, 7.429], [9.944, 7.774, 7.698], [4.415, 0.284, 11.144], [0.117, 2.595, 11.774], [5.924, 9.937, 6.597], [8.842, 2.826, 7.843], [9.232, 9.032, 9.862], [4.935, 7.755, 5.533], [0.576, 4.932, 6.632], [10.242, 9.147, 5.504], [8.862, 1.096, 10.335], [8.267, 10.268, 9.613], [5.729, 2.692, 9.236], [5.98, 1.523, 8.137], [0.932, 7.651, 10.073], [3.767, 6.961, 13.162], [9.227, 3.735, 9.983], [7.867, 7.747, 12.63], [1.67, 0.915, 8.36], [10.326, 1.927, 5.874], [8.086, 10.448, 7.99], [2.024, 4.578, 9.954], [3.969, 8.421, 13.842], [8.405, 6.031, 20.336], [0.943, 7.218, 15.713], [1.448, 4.608, 23.965], [6.77, 5.055, 16.266], [8.453, 6.053, 22.435], [7.969, 8.713, 19.872], [3.903, 3.618, 19.178], [6.692, 7.063, 19.793], [7.13, 5.917, 18.15], [2.007, 5.845, 20.047], [6.696, 2.217, 21.959], [9.277, 5.445, 18.465], [1.441, 2.165, 23.903], [4.792, 4.717, 16.154], [3.197, 3.46, 23.542], [3.594, 0.932, 17.951], [6.698, 3.467, 23.546], [6.655, 6.653, 14.998], [4.951, 9.859, 23.962], [10.221, 1.733, 19.144], [10.195, 7.46, 21.944], [3.297, 7.498, 19.791], [6.556, 0.79, 18.272], [3.227, 6.74, 17.879], [0.315, 5.398, 15.514], [6.611, 10.197, 19.87], [6.701, 10.187, 22.149], [8.454, 9.865, 23.96], [10.203, 8.615, 19.99], [3.201, 4.931, 22.15], [7.111, 3.209, 17.199], [2.462, 4.838, 18.368], [10.197, 10.186, 22.138], [9.14, 3.52, 19.202], [3.196, 2.21, 21.954], [8.982, 5.273, 16.399], [4.951, 0.802, 22.44], [10.201, 8.714, 23.528], [1.449, 0.799, 22.427], [10.19, 2.214, 21.948], [1.685, 8.618, 19.915], [1.373, 1.077, 20.34], [8.262, 1.032, 20.29], [8.449, 2.172, 23.911], [4.951, 6.05, 22.438], [9.803, 1.645, 17.034], [3.202, 8.712, 23.532], [6.711, 7.465, 21.953], [3.204, 7.459, 21.949], [3.203, 10.183, 22.141], [4.945, 4.611, 23.97], [1.539, 2.674, 18.428], [3.239, 6.105, 14.502], [1.45, 7.417, 23.898], [4.997, 0.985, 20.372], [8.215, 2.234, 15.765], [5.237, 0.549, 16.769], [8.46, 7.421, 23.91], [6.7, 4.938, 22.156], [1.751, 9.881, 16.272], [8.449, 0.806, 22.433], [1.45, 6.045, 22.431], [3.148, 1.851, 19.688], [4.944, 2.168, 23.916], [7.374, 3.926, 14.651], [4.956, 7.418, 23.908], [8.45, 4.616, 23.967], [10.2, 4.932, 22.146], [4.967, 6.173, 20.34], [6.706, 8.715, 23.538], [10.196, 3.461, 23.538], [1.452, 9.859, 23.953], [5.267, 8.637, 19.548], [2.272, 4.176, 15.976], [1.995, 1.569, 16.402], [10.176, 9.133, 16.639], [6.81, 2.988, 19.545], [3.851, 1.649, 13.354], [9.937, 7.428, 18.454], [6.08, 0.607, 12.915], [5.044, 9.191, 16.297], [9.596, 6.229, 13.742], [7.005, 0.685, 15.588], [7.08, 5.704, 13.189], [0.597, 5.1, 17.627], [6.497, 9.035, 14.309], [3.052, 8.102, 15.976], [5.082, 6.34, 12.522], [3.948, 3.693, 13.77], [9.299, 6.342, 10.042], [0.612, 4.178, 13.739], [0.42, 5.215, 11.377]]}, "structure_after_r2SCAN": {"cell_angstrom": [10.5, 10.5, 29.0], "elements": "Si O Si O O O O O O Si O O O O Si Si O Si O Si O O O O Si O Si Si O O Si O O Si Si Si O O O Si O Si O O O Si Si Si Si O O O O O O O O O O O Si Si O O Si O O Si O O O O O O O Hf Hf O O Hf O O O Hf O O Hf O Hf O O Hf O Hf O O Hf Hf O O Hf O O Hf O O O O Hf Hf Hf O O O O O Hf O Hf O O O O O O O O Hf Hf O O O Hf Hf Hf O O O O O O Hf Hf O O O Sm La La Sm O O O O O Sm O La Sm O O O O La", "tags": "00010100001101010001111001111001111101100101001000011001000111011110001111212111112121212121211111221211212122221112212222211211122122121222122211111111111111111111", "positions_angstrom": [[9.522, 5.212, 6.252], [1.116, 10.161, 7.463], [8.882, 2.516, 6.246], [2.289, 9.576, 11.253], [2.77, 6.05, 5.42], [1.709, 1.721, 13.723], [8.828, 3.955, 5.468], [6.67, 3.954, 8.818], [2.35, 8.626, 5.538], [1.227, 9.735, 5.873], [9.029, 8.784, 14.458], [9.586, 1.998, 14.053], [7.623, 1.512, 5.978], [4.274, 8.454, 9.773], [9.323, 7.994, 6.192], [3.333, 4.52, 9.024], [2.025, 3.406, 5.157], [4.542, 7.228, 8.703], [2.175, 1.933, 7.208], [3.515, 9.81, 10.213], [0.147, 8.43, 12.359], [0.627, 1.688, 9.3], [4.128, 1.484, 15.209], [5.944, 7.46, 7.884], [6.15, 8.318, 6.504], [2.405, 7.038, 12.027], [9.344, 7.827, 13.194], [9.93, 7.656, 9.333], [2.955, 0.285, 9.075], [8.635, 5.38, 7.62], [1.447, 2.0, 5.751], [6.883, 10.052, 10.338], [6.203, 2.146, 10.681], [3.691, 4.648, 14.865], [0.388, 2.559, 13.34], [9.955, 2.269, 10.256], [1.71, 0.561, 5.03], [4.214, 3.17, 9.322], [10.24, 10.26, 18.605], [3.375, 7.465, 5.988], [9.518, 6.581, 5.41], [6.08, 0.611, 11.249], [7.717, 8.217, 6.084], [4.368, 5.77, 9.319], [3.365, 7.484, 7.614], [2.111, 4.739, 6.134], [1.441, 8.23, 11.44], [8.258, 4.146, 8.595], [6.875, 0.624, 7.145], [3.033, 4.495, 7.429], [9.944, 7.774, 7.698], [4.484, 0.29, 11.041], [0.161, 2.621, 11.671], [5.924, 9.937, 6.597], [8.842, 2.826, 7.843], [9.296, 9.06, 9.841], [4.935, 7.755, 5.533], [0.576, 4.932, 6.632], [10.242, 9.147, 5.504], [8.855, 1.112, 10.321], [8.306, 10.267, 9.596], [5.732, 2.692, 9.224], [5.98, 1.523, 8.137], [0.978, 7.679, 9.967], [3.836, 7.005, 12.945], [9.202, 3.75, 9.969], [7.924, 7.789, 12.405], [1.67, 0.915, 8.36], [10.326, 1.927, 5.874], [8.086, 10.448, 7.99], [2.041, 4.551, 9.941], [4.099, 8.469, 13.581], [8.507, 6.09, 20.074], [0.966, 7.281, 15.485], [1.575, 4.651, 23.698], [6.866, 5.105, 16.015], [8.58, 6.096, 22.168], [8.086, 8.779, 19.605], [4.08, 3.661, 18.934], [6.81, 7.132, 19.524], [7.244, 6.022, 17.867], [2.111, 5.889, 19.841], [6.823, 2.26, 21.692], [9.37, 5.494, 18.228], [1.569, 2.207, 23.636], [4.887, 4.76, 15.928], [3.324, 3.503, 23.275], [3.68, 0.955, 17.752], [6.825, 3.51, 23.279], [6.698, 6.651, 14.712], [5.078, 9.901, 23.695], [10.287, 1.791, 18.996], [10.322, 7.503, 21.678], [3.439, 7.565, 19.548], [6.664, 0.874, 18.043], [3.339, 6.762, 17.673], [0.412, 5.445, 15.344], [6.736, 10.263, 19.618], [6.828, 10.23, 21.882], [8.581, 9.908, 23.693], [10.334, 8.659, 19.748], [3.328, 4.974, 21.883], [7.173, 3.28, 16.989], [2.564, 4.868, 18.192], [10.325, 10.229, 21.871], [9.21, 3.593, 18.986], [3.323, 2.253, 21.687], [9.073, 5.286, 16.164], [5.078, 0.844, 22.173], [10.328, 8.757, 23.261], [1.576, 0.841, 22.16], [10.317, 2.257, 21.681], [1.815, 8.662, 19.654], [1.493, 1.109, 20.086], [8.402, 1.092, 20.03], [8.576, 2.215, 23.644], [5.078, 6.092, 22.172], [9.911, 1.757, 16.864], [3.33, 8.755, 23.265], [6.838, 7.508, 21.686], [3.332, 7.501, 21.682], [3.33, 10.226, 21.874], [5.072, 4.653, 23.703], [1.66, 2.826, 18.302], [3.316, 6.174, 14.297], [1.578, 7.46, 23.631], [5.124, 1.048, 20.119], [8.29, 2.274, 15.601], [5.331, 0.628, 16.559], [8.588, 7.464, 23.643], [6.827, 4.98, 21.889], [1.786, 9.942, 16.037], [8.576, 0.848, 22.166], [1.577, 6.087, 22.164], [3.269, 1.913, 19.466], [5.071, 2.21, 23.649], [7.47, 3.932, 14.437], [5.083, 7.461, 23.641], [8.577, 4.658, 23.7], [10.327, 4.974, 21.879], [5.098, 6.226, 20.078], [6.833, 8.758, 23.271], [10.324, 3.504, 23.271], [1.579, 9.901, 23.686], [5.374, 8.705, 19.293], [2.361, 4.251, 15.767], [2.024, 1.669, 16.234], [10.228, 9.195, 16.423], [6.85, 3.089, 19.33], [3.896, 1.712, 13.122], [10.05, 7.484, 18.215], [6.178, 0.583, 12.82], [5.168, 9.268, 16.095], [9.707, 6.253, 13.462], [7.114, 0.718, 15.411], [7.119, 5.658, 12.844], [0.698, 5.173, 17.413], [6.586, 9.05, 14.14], [3.14, 8.166, 15.78], [5.08, 6.346, 12.222], [4.004, 3.81, 13.532], [9.325, 6.363, 10.041], [0.624, 4.147, 13.634], [0.459, 5.245, 11.376]]}, "notes_on_the_results": {"known_limit": "Where our DFT code holds a lanthanide's 4f shell in the core, it uses pslibrary's PAW files with an added f projector. That projector was set by agreement with VASP, so a repeat in VASP isn't wholly independent. "}, "run_times": ["melt and quench of 2 cells with the learned potential PET-MAD, 64 runs (164 atoms): 2,513 to 6,662 s each on 4 vCPUs (AMD EPYC, Intel Xeon).", "r²SCAN relaxation in our DFT code, 128 runs (164 atoms): 166 to 1,082 s each on 16 vCPUs (AMD EPYC, Intel Xeon).", "HSE06 single point in our DFT code, 4 runs (164 atoms): 564 to 1,004 s each on 16 vCPUs (AMD EPYC, Intel Xeon)."]}